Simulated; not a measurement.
{"formula": "Pd15PtSn4", "space_group": "P4/mmm", "property": "relaxed structure and formation energy", "method": {"name": "r²SCAN", "program": "dft", "known_error": "On alloys and other crystals with few anions or none in our tests, it missed measured formation enthalpies by 0.05 eV per atom and volumes by 1.5% on average. Its competing phases and elements may have used any of our builds. Put on one zero, their energies agreed within 0.13 meV per atom in nine of ten, but about one magnetic run in fifty ended in another state."}, "notes": ["A learned potential took the relaxation's first steps, and DFT finished it. No distortion of lower symmetry was looked for, except any that an order of spins or orbitals brings, so the crystal may be unstable against one.", "The values with spin–orbit coupling rest on a further run, with no atom moved. All the others leave it out.", "The hull is built from a list of measured and predicted phases of these elements, in the same method. Most of those were relaxed by a learned potential and then loosely by DFT, which in a few left the potential's cell as it was.", "In our tests the cohesive energies of 22 transition metals missed by 0.4 eV per atom on average, and a compound carries its elements' errors in proportion.", "The states at the Fermi level are averaged over about 0.1 eV.", "A label such as Pd1 counts that element's sites, in the structure's order.", "The formation energy is relative to fcc Pd (ferromagnetic in r²SCAN, unlike the real metal; the moments lower that metal by about 10 meV per Pd atom), fcc Pt and grey Sn.", "Our list of phases has no other structure of this formula, so none was compared.", "r²SCAN puts grey tin, the reference for Sn, about 0.1 eV per atom too far below white tin, the metal (against the real difference in Mehl et al., arXiv:2010.07168). So a metal's formation energy can be about 0.1 eV too high for each Sn atom, as our fit to measured intermetallics also finds, with a wide scatter. That changes its energy above the hull only where elemental Sn is a competing phase."], "values": {"formation_energy_eV_per_atom": -0.396, "energy_above_hull_meV_per_atom": 14, "cohesive_energy_eV_per_atom": 4.41, "band_gap_eV": 0.0, "states_at_fermi_level_per_eV_per_atom": 0.36, "unenhanced_sommerfeld_coefficient_mJ_per_K2_per_mol_of_atoms": 0.85, "density_g_per_cm3": 11.91, "volume_Å3_per_atom": 15.8, "magnetic_order": "none", "formation_energy_with_spin_orbit_eV_per_atom": -0.393, "band_gap_with_spin_orbit_eV": 0.0, "states_at_fermi_level_with_spin_orbit_per_eV_per_atom": 0.42, "dimensions_of_bonding": 3, "is_polar": false, "nearest_neighbours_Å": {"Pd–Pd": 2.78, "Pd–Pt": 2.78, "Pd–Sn": 2.78}, "neighbours": {"Pd1": "8 Pd at 2.78 Å and 4 Pt at 2.83 Å [cuboctahedron]", "Pd2, Pd4 and Pd6": "4 Sn at 2.83 Å and 8 Pd at 2.81 to 2.83 Å [cuboctahedron]", "Pd3": "8 Pd (4 at 2.80 and 4 at 2.81 Å) and 4 Sn at 2.83 Å [cuboctahedron]", "Pd5": "2 Sn at 2.78 Å, 8 Pd (2 at 2.78, 2 at 2.80 and 4 at 2.83 Å) and 2 Pt at 2.78 Å [cuboctahedron]", "Pt": "12 Pd (8 at 2.78 and 4 at 2.83 Å) [cuboctahedron]", "Sn1 and Sn2": "12 Pd at 2.78 to 2.83 Å [cuboctahedron]"}, "shortest_distances_of_other_pairs_Å": {"Pt–Sn": 3.86, "Sn–Sn": 4.0}, "lowest_mixture_of_other_formulas": [{"formula": "Pd3Sn", "space_group": "Pm-3m", "share_of_atoms": 0.475, "formation_energy_eV_per_atom": -0.5, "structure_is_from": "the Materials Project"}, {"formula": "Pd5Sn", "space_group": "Cmme", "share_of_atoms": 0.412, "formation_energy_eV_per_atom": -0.353, "structure_is_by_analogy": true}, {"formula": "Pd4Pt4Sn", "space_group": "I4/mmm", "share_of_atoms": 0.113, "formation_energy_eV_per_atom": -0.242, "structure_is_from": "Alexandria"}], "energy_above_that_mixture_meV_per_atom": 14}, "structure": {"cell": {"a": 4.001, "c": 19.74}, "sites": [["Pd", "1a", 0, 0, 0], ["Pd", "2e", 0, 0.5, 0.5], ["Pd", "2g", 0, 0, 0.197], ["Pd", "2g", 0, 0, 0.3986], ["Pd", "4i", 0, 0.5, 0.0981], ["Pd", "4i", 0, 0.5, 0.2973], ["Pt", "1c", 0.5, 0.5, 0], ["Sn", "2h", 0.5, 0.5, 0.1957], ["Sn", "2h", 0.5, 0.5, 0.3987]], "relaxed_in": "r²SCAN", "before_relaxation": {"source": "a calculated one from the Alexandria database", "space_group": "P4/mmm", "cell": {"a": 4.035, "c": 19.979}, "sites": [["Pd", "1a", 0, 0, 0], ["Pd", "2e", 0, 0.5, 0.5], ["Pd", "2g", 0, 0, 0.1974], ["Pd", "2g", 0, 0, 0.3988], ["Pd", "4i", 0, 0.5, 0.0981], ["Pd", "4i", 0, 0.5, 0.2976], ["Pt", "1c", 0.5, 0.5, 0], ["Sn", "2h", 0.5, 0.5, 0.1962], ["Sn", "2h", 0.5, 0.5, 0.3989]]}}, "notes_on_the_results": {"notes": ["The relaxed crystal is itself among the listed phases, one from Alexandria.", "No lower state came from starting with parallel or opposed spins.", "With spin–orbit coupling it has no gap, as the last band that the electrons could fill and the next overlap by at least 0.25 eV. Without it there is none, as they overlap by at least 0.34 eV. The two overlaps come from different k-points, so a change in them needn't all be the coupling's. With so many states at the Fermi level, that doesn't mean that it is near a gap."]}, "run_times": {"relaxation_and_ground_state": ["The learned potential PET-MAD, first guess at the structure, which DFT may not use (20 atoms): 20 s on 4 vCPUs (AMD EPYC).", "r²SCAN single point, 7 runs (20 atoms): from 35 s (100 k-points, light settings) to 71 s (98 k-points, spin-polarised, light settings) on 4 vCPUs (Intel Xeon), summing to 6.0 min.", "r²SCAN single point, 4 runs: from 35 s (20 atoms, 676 k-points) to 72 s (40 atoms, 50 k-points, spin-polarised, light settings) on 16 vCPUs (Intel Xeon), summing to 3.5 min.", "r²SCAN relaxation (20 atoms, 128 k-points, 5 steps): 22 s on 16 vCPUs (Intel Xeon).", "r²SCAN single point with band energies (20 atoms, 144 k-points, bands at 96 k-points): 49 s on 16 vCPUs (Intel Xeon).", "r²SCAN single point with density of states (20 atoms, 50 k-points, 400-point k-mesh for the density of states): 29 s on 16 vCPUs (Intel Xeon).", "r²SCAN+SOC single point with density of states (20 atoms, 50 k-points, 400-point k-mesh for the density of states): 14 min on 16 vCPUs (Intel Xeon).", "r²SCAN+SOC single point with band energies (20 atoms, 50 k-points, bands at 12 k-points): 40 s on 16 vCPUs (Intel Xeon).", "Together these used 5.7 vCPU-hours."]}}